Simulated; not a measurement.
{"material": "amorphous Ti₀.₆Ca₀.₄O₁.₆ on monolayer MoS₂", "family": "amorphous insulators on monolayer channels", "design": {"channel": "MoS2", "host": "Ti", "guest": "Ca", "share": 0.4, "nitrogen": 0}, "what": "one periodic stack of amorphous Ti₀.₆Ca₀.₄O₁.₆ and monolayer MoS₂, with two interfaces", "formula": "Ca18Mo12Ti27H8O76S24", "method": "A stack is periodic, with one perfect trigonal prismatic sheet of 12 formula units between the two faces of a film of the insulator. The film was melted and quenched alone by the learned potential PET-MAD, with every mass set to 25 u, and four hydrogens on each face, which extra anions balance (two H₂O in an oxide). Restraints kept it within 21 Å, the anions apart, and each hydrogen on an anion near its face. That potential, with D3's dispersion, laid the sheet on the film and set the stack's height. Then r²SCAN+rVV10 relaxed its atoms for up to about eight steps at Γ, and r²SCAN at one other k-point lined up the sheet and the film's middle by the potentials at their atoms. The insulator's edges are medians over 6 cells of the glass alone, which PET-MAD quenched and r²SCAN relaxed. They are from PBE0 with 1/ε∞ of exact exchange, in one snapshot of PET-MAD's zero-point and 300 K vibrations. The sheet is cut from the 2H crystal, as r²SCAN+rVV10 relaxes that. Its edges are the free sheet's in HSE06, each moved as spin–orbit coupling moves r²SCAN's. The code is our DFT code, but for the crystal, the spin–orbit shifts and the glass's ε∞, which are VASP's.", "check_against_measurements": {"summary": "This method failed its check, against 20 barriers for holes by photoemission on MoS₂ and WS₂ of one or more layers. A change of insulator was 1.31 eV off (root mean square), where 0.5 was allowed and predicting no change gives 1.28. The values were 1.0 eV off, and the worst, one each of TiO₂ and ZnO, 2.5 eV. Three changes of channel on silica were 0.95 eV off, against 0.57. Six conduction edges by internal photoemission were from 0.4 eV too low to 1.4 eV too high. These figures are from before hydrogen was tethered to the anions in the melt. The channel's gap, which the barrier for electrons subtracts, is unchecked, as are the density, the permittivity and the bonds.", "properties": {}}, "caveats": ["The barriers rest on the dipoles of the film's faces, which the potential and the assumed amount of hydrogen set, and the standard errors leave that out. The potential feels no long-range field, and nothing keeps a film unpolarised. So a stack's barriers are for the film's middle, between faces whose own can differ by 2 eV. An insulator that is grown on a sheet may meet it quite differently, and its screening of the sheet's gap isn't included.", "A stack has a gap if r²SCAN gives it over 0.3 eV at its one k-point. The others are averaged in, and the mean is unsound if they are the majority.", "By our own rule, a cell is partly crystallised if its cations' strongest Bragg peak is over half a perfect crystal's. Glassy ones have 0.15 to 0.4 of it, and some lie between.", "The hybrid's gaps of these glasses can miss those of real films by about 2 eV either way. Silica's is 9.9 eV against a measured 8.9 (Afanas'ev and Stesmans, 2000).", "The quick quench leaves defects in some films, such as molecules of water, or silicon with under four anions."], "against_photoemission": "This very pair wasn't compared. In the check's TiO₂ on monolayer MoS₂, the barrier for holes is within 0.1 eV of one group's measured value. In the check's TiO₂ on multilayer MoS₂, the barrier for holes is 2.49 eV above one group's measured value. Those two groups' measurements conflict by about 2.5 eV, once the calculated change with thickness is allowed for. This design may miss by another amount.", "this_stack": {"electron_barrier_ev": 1.767, "hole_barrier_ev": 1.632, "r2scan_gap_at_one_k_point_ev": 2.1}, "mean_of_all_stacks": {"electron_barrier_ev": 2.148, "hole_barrier_ev": 1.252, "percent_with_a_gap": 100.0}, "partly_crystallised": false, "strongest_bragg_peak_of_the_cations": 0.161, "closest_pair_across_without_hydrogen": {"atoms": "S–O", "angstrom": 2.93}, "hydrogens_on_no_anion": 0, "oxygens_with_two_or_more_hydrogens": 2, "quench_ps": 15.6, "structure_from_learned_potential": {"lattice_angstrom": [[11.0, 0.0, 0.0], [-5.5, 9.526, 0.0], [0.0, 0.0, 23.849]], "sites_fractional": [["Mo", 0.1542, 0.6691, 0.0618], ["S", 0.82, 0.3358, 0.9949], ["S", 0.8211, 0.3354, 0.125], ["Mo", 0.321, 0.0022, 0.0614], ["S", 0.9886, 0.6717, 0.9971], ["S", 0.9863, 0.6697, 0.1262], ["Mo", 0.155, 0.1698, 0.0604], ["S", 0.8208, 0.8354, 0.9953], ["S", 0.8193, 0.8361, 0.1256], ["Mo", 0.3206, 0.5018, 0.0609], ["S", 0.9877, 0.1692, 0.9951], ["S", 0.9865, 0.1703, 0.1241], ["Mo", 0.4868, 0.8342, 0.0627], ["S", 0.1546, 0.504, 0.9957], ["S", 0.1525, 0.5007, 0.126], ["Mo", 0.4874, 0.3361, 0.0602], ["S", 0.1551, 0.0025, 0.9958], ["S", 0.1541, 0.0039, 0.1264], ["Mo", 0.6532, 0.6683, 0.0604], ["S", 0.3214, 0.3361, 0.9952], ["S", 0.3214, 0.3355, 0.1259], ["Mo", 0.8195, 0.0018, 0.0602], ["S", 0.4864, 0.6696, 0.9961], ["S", 0.4874, 0.667, 0.1267], ["Mo", 0.6539, 0.1686, 0.0606], ["S", 0.3224, 0.835, 0.9974], ["S", 0.3203, 0.8359, 0.1273], ["Mo", 0.8201, 0.5024, 0.0605], ["S", 0.4867, 0.1677, 0.9954], ["S", 0.4884, 0.1708, 0.126], ["Mo", 0.9876, 0.837, 0.0613], ["S", 0.6537, 0.5023, 0.9949], ["S", 0.6532, 0.5023, 0.1253], ["Mo", 0.9869, 0.3363, 0.0597], ["S", 0.6495, 0.9985, 0.997], ["S", 0.6553, 0.0037, 0.1266], ["O", 0.1588, 0.4087, 0.7691], ["Ti", 0.883, 0.4374, 0.8306], ["Ca", 0.9628, 0.7445, 0.5378], ["O", 0.3949, 0.658, 0.7755], ["O", 0.7064, 0.2713, 0.8417], ["O", 0.4523, 0.2567, 0.8604], ["O", 0.5471, 0.0239, 0.7837], ["O", 0.4724, 0.3927, 0.4563], ["O", 0.5727, 0.8853, 0.6535], ["O", 0.01, 0.9658, 0.5168], ["Ti", 0.3316, 0.8684, 0.4901], ["O", 0.7739, 0.0975, 0.8871], ["Ca", 0.0898, 0.2605, 0.3364], ["O", 0.4676, 0.1958, 0.3753], ["O", 0.6261, 0.068, 0.4592], ["Ti", 0.0999, 0.7856, 0.8359], ["Ti", 0.2509, 0.0606, 0.5856], ["O", 0.305, 0.6789, 0.3405], ["O", 0.2575, 0.1964, 0.744], ["Ti", 0.1874, 0.5856, 0.7375], ["Ca", 0.0194, 0.3779, 0.4901], ["Ca", 0.9599, 0.9816, 0.4274], ["O", 0.9012, 0.9902, 0.3306], ["O", 0.7214, 0.9083, 0.422], ["Ti", 0.7413, 0.0856, 0.4039], ["Ti", 0.8342, 0.4363, 0.3733], ["O", 0.2051, 0.4778, 0.5546], ["Ti", 0.6703, 0.5965, 0.4496], ["O", 0.0009, 0.9793, 0.7255], ["Ti", 0.1347, 0.3401, 0.8384], ["Ca", 0.8717, 0.4943, 0.6832], ["Ca", 0.8289, 0.9734, 0.8246], ["O", 0.3159, 0.4397, 0.3348], ["Ti", 0.599, 0.8515, 0.4871], ["O", 0.2138, 0.1544, 0.42], ["O", 0.0172, 0.4252, 0.3033], ["Ti", 0.2667, 0.0565, 0.3631], ["Ti", 0.7419, 0.4379, 0.5705], ["O", 0.5476, 0.6156, 0.3889], ["Ti", 0.6918, 0.19, 0.7602], ["O", 0.2363, 0.4335, 0.44], ["O", 0.8299, 0.4815, 0.2317], ["Ti", 0.4976, 0.7355, 0.7036], ["Ca", 0.682, 0.8061, 0.3334], ["O", 0.74, 0.953, 0.5399], ["Ca", 0.6214, 0.0593, 0.5852], ["O", 0.1, 0.6476, 0.7832], ["Ca", 0.3949, 0.9872, 0.7103], ["Ca", 0.1859, 0.6465, 0.6031], ["O", 0.5831, 0.2742, 0.2731], ["O", 0.2441, 0.3566, 0.6523], ["O", 0.0813, 0.9106, 0.3576], ["O", 0.571, 0.2745, 0.7475], ["O", 0.6937, 0.4561, 0.4029], ["O", 0.9288, 0.1885, 0.4181], ["O", 0.5303, 0.4943, 0.783], ["O", 0.9547, 0.4881, 0.4275], ["Ca", 0.061, 0.2217, 0.7066], ["Ca", 0.5418, 0.2231, 0.4678], ["O", 0.9996, 0.3682, 0.8657], ["O", 0.7718, 0.5243, 0.8232], ["Ti", 0.9982, 0.8739, 0.6606], ["Ca", 0.5113, 0.4112, 0.3307], ["O", 0.68, 0.2659, 0.5436], ["Ti", 0.0338, 0.9847, 0.2888], ["O", 0.2251, 0.1354, 0.3059], ["Ti", 0.5853, 0.3622, 0.8148], ["O", 0.1398, 0.8673, 0.6143], ["O", 0.0805, 0.506, 0.6782], ["Ca", 0.7855, 0.701, 0.7709], ["Ti", 0.1851, 0.32, 0.5836], ["Ti", 0.4601, 0.5823, 0.8247], ["O", 0.9292, 0.5331, 0.5838], ["O", 0.6692, 0.1401, 0.6836], ["O", 0.5889, 0.9698, 0.3419], ["O", 0.868, 0.0698, 0.644], ["O", 0.315, 0.4642, 0.8678], ["O", 0.2232, 0.862, 0.8881], ["O", 0.7206, 0.5546, 0.5211], ["O", 0.3197, 0.739, 0.6915], ["O", 0.4571, 0.852, 0.5375], ["O", 0.2911, 0.9085, 0.4139], ["O", 0.1014, 0.0796, 0.618], ["Ti", 0.3983, 0.8576, 0.365], ["Ti", 0.3592, 0.5666, 0.3873], ["O", 0.7395, 0.2386, 0.3579], ["O", 0.9914, 0.605, 0.8818], ["O", 0.4284, 0.7831, 0.4338], ["O", 0.3675, 0.9797, 0.3144], ["Ti", 0.8493, 0.6383, 0.2687], ["O", 0.9228, 0.6055, 0.3329], ["Ca", 0.4431, 0.3556, 0.6886], ["O", 0.2381, 0.9512, 0.7848], ["O", 0.0453, 0.1421, 0.2462], ["O", 0.587, 0.6837, 0.4977], ["O", 0.9229, 0.7133, 0.6981], ["O", 0.6868, 0.6192, 0.2874], ["O", 0.3817, 0.1246, 0.6357], ["Ti", 0.7383, 0.0066, 0.6958], ["O", 0.9782, 0.8553, 0.8267], ["O", 0.6608, 0.4576, 0.6326], ["O", 0.0024, 0.2101, 0.5508], ["Ti", 0.1396, 0.0497, 0.7813], ["O", 0.8709, 0.3807, 0.7596], ["O", 0.6816, 0.8352, 0.7399], ["O", 0.6366, 0.7309, 0.8558], ["O", 0.158, 0.7348, 0.5043], ["Ca", 0.6331, 0.6555, 0.5914], ["O", 0.3487, 0.0312, 0.5211], ["Ti", 0.9272, 0.0202, 0.5686], ["O", 0.0719, 0.1494, 0.8298], ["O", 0.5012, 0.5995, 0.6683], ["O", 0.8476, 0.7303, 0.4381], ["Ti", 0.2937, 0.3073, 0.4666], ["O", 0.9643, 0.8237, 0.2475], ["O", 0.8609, 0.8241, 0.6073], ["O", 0.2866, 0.2516, 0.5415], ["Ca", 0.4217, 0.0405, 0.8566], ["Ca", 0.0547, 0.727, 0.4091], ["Ti", 0.5535, 0.1458, 0.3206], ["O", 0.8283, 0.1204, 0.7584], ["H", 0.0997, 0.5182, 0.3064], ["H", 0.9649, 0.432, 0.2712], ["H", 0.9602, 0.1224, 0.2271], ["H", 0.7368, 0.3974, 0.2372], ["H", 0.063, 0.5965, 0.9018], ["H", 0.6636, 0.7091, 0.8913], ["H", 0.7428, 0.1602, 0.87], ["H", 0.8561, 0.1646, 0.9078]]}, "structure_after_r2scan": {"lattice_angstrom": [[11.0, 0.0, 0.0], [-5.5, 9.526, 0.0], [0.0, 0.0, 23.849]], "sites_fractional": [["Mo", 0.1245, 0.6466, 0.0598], ["S", 0.7904, 0.3131, 0.9934], ["S", 0.7909, 0.3129, 0.1243], ["Mo", 0.2906, 0.9788, 0.0595], ["S", 0.9586, 0.6475, 0.994], ["S", 0.9577, 0.6484, 0.1243], ["Mo", 0.1254, 0.1465, 0.0594], ["S", 0.7904, 0.8127, 0.9934], ["S", 0.7914, 0.8134, 0.1246], ["Mo", 0.2909, 0.4787, 0.0598], ["S", 0.9588, 0.1463, 0.9939], ["S", 0.9567, 0.1464, 0.1237], ["Mo", 0.4568, 0.8117, 0.0613], ["S", 0.1256, 0.4808, 0.994], ["S", 0.1234, 0.4787, 0.125], ["Mo", 0.4575, 0.3127, 0.0589], ["S", 0.1256, 0.9805, 0.9934], ["S", 0.1246, 0.9801, 0.1249], ["Mo", 0.6243, 0.6458, 0.0595], ["S", 0.291, 0.313, 0.9936], ["S", 0.2916, 0.3122, 0.1251], ["Mo", 0.7899, 0.9792, 0.0589], ["S", 0.457, 0.6464, 0.9947], ["S", 0.4578, 0.6441, 0.1258], ["Mo", 0.6241, 0.1457, 0.0593], ["S", 0.2925, 0.812, 0.995], ["S", 0.2896, 0.8127, 0.1261], ["Mo", 0.7912, 0.4801, 0.0592], ["S", 0.4572, 0.1446, 0.9936], ["S", 0.4576, 0.1463, 0.1247], ["Mo", 0.9585, 0.8144, 0.0589], ["S", 0.6243, 0.4798, 0.9935], ["S", 0.6243, 0.4789, 0.1248], ["Mo", 0.9575, 0.3135, 0.0587], ["S", 0.6198, 0.9759, 0.9949], ["S", 0.6253, 0.9805, 0.1256], ["O", 0.1443, 0.4172, 0.7748], ["Ti", 0.8446, 0.4094, 0.8356], ["Ca", 0.9736, 0.7564, 0.5423], ["O", 0.3967, 0.652, 0.7714], ["O", 0.6692, 0.2381, 0.8437], ["O", 0.4161, 0.2361, 0.8609], ["O", 0.5245, 0.9993, 0.786], ["O", 0.4936, 0.4056, 0.4587], ["O", 0.6076, 0.8655, 0.6441], ["O", 0.0368, 0.9835, 0.5199], ["Ti", 0.3473, 0.8854, 0.4919], ["O", 0.7719, 0.0838, 0.8892], ["Ca", 0.1149, 0.2752, 0.3334], ["O", 0.4884, 0.2088, 0.3778], ["O", 0.654, 0.0857, 0.459], ["Ti", 0.092, 0.789, 0.8253], ["Ti", 0.2569, 0.0718, 0.5866], ["O", 0.3285, 0.691, 0.3399], ["O", 0.2559, 0.2211, 0.7461], ["Ti", 0.2051, 0.5965, 0.7339], ["Ca", 0.0432, 0.3881, 0.4857], ["Ca", 0.9789, 0.9929, 0.429], ["O", 0.9191, 0.9993, 0.3297], ["O", 0.7418, 0.9221, 0.4199], ["Ti", 0.7651, 0.101, 0.4022], ["Ti", 0.8532, 0.4505, 0.3742], ["O", 0.223, 0.4892, 0.5522], ["Ti", 0.6866, 0.6072, 0.4555], ["O", 0.0014, 0.0052, 0.7256], ["Ti", 0.1183, 0.3401, 0.8422], ["Ca", 0.9044, 0.5227, 0.6898], ["Ca", 0.825, 0.9649, 0.8226], ["O", 0.3403, 0.4525, 0.3338], ["Ti", 0.6181, 0.8699, 0.4841], ["O", 0.2354, 0.1673, 0.4224], ["O", 0.0426, 0.442, 0.3035], ["Ti", 0.2864, 0.0694, 0.3652], ["Ti", 0.7566, 0.4502, 0.5785], ["O", 0.5699, 0.6274, 0.3892], ["Ti", 0.6648, 0.164, 0.7628], ["O", 0.2578, 0.4467, 0.4388], ["O", 0.8521, 0.4898, 0.2342], ["Ti", 0.5133, 0.7337, 0.7004], ["Ca", 0.6992, 0.8171, 0.3315], ["O", 0.7602, 0.96, 0.5382], ["Ca", 0.6531, 0.0731, 0.5862], ["O", 0.1184, 0.6786, 0.7646], ["Ca", 0.3797, 0.9812, 0.7078], ["Ca", 0.196, 0.6498, 0.6011], ["O", 0.6009, 0.287, 0.2745], ["O", 0.2591, 0.3749, 0.6527], ["O", 0.0997, 0.9232, 0.36], ["O", 0.5411, 0.244, 0.7499], ["O", 0.7154, 0.47, 0.4061], ["O", 0.953, 0.2012, 0.4158], ["O", 0.5108, 0.4773, 0.7842], ["O", 0.9762, 0.5019, 0.4278], ["Ca", 0.0661, 0.2491, 0.7049], ["Ca", 0.5661, 0.239, 0.4711], ["O", 0.9704, 0.3477, 0.8709], ["O", 0.7342, 0.4967, 0.833], ["Ti", 0.0046, 0.889, 0.6666], ["Ca", 0.535, 0.4261, 0.3324], ["O", 0.7021, 0.2821, 0.5472], ["Ti", 0.0542, 0.9949, 0.29], ["O", 0.2434, 0.1485, 0.3084], ["Ti", 0.553, 0.3372, 0.8163], ["O", 0.1507, 0.8848, 0.6218], ["O", 0.0936, 0.4996, 0.6767], ["Ca", 0.7583, 0.6757, 0.7745], ["Ti", 0.1996, 0.3323, 0.5842], ["Ti", 0.4445, 0.5701, 0.8251], ["O", 0.9456, 0.5562, 0.5896], ["O", 0.6364, 0.0975, 0.6856], ["O", 0.6071, 0.9833, 0.3418], ["O", 0.8729, 0.098, 0.6412], ["O", 0.2996, 0.4637, 0.8707], ["O", 0.2051, 0.8507, 0.8817], ["O", 0.7265, 0.5678, 0.5299], ["O", 0.3404, 0.7425, 0.6839], ["O", 0.4814, 0.8746, 0.5362], ["O", 0.3084, 0.9195, 0.4154], ["O", 0.1135, 0.102, 0.6193], ["Ti", 0.4167, 0.8692, 0.3653], ["Ti", 0.3824, 0.579, 0.3864], ["O", 0.7602, 0.2533, 0.3577], ["O", 0.9884, 0.5971, 0.8641], ["O", 0.448, 0.7978, 0.4332], ["O", 0.3852, 0.994, 0.3162], ["Ti", 0.8712, 0.6501, 0.2693], ["O", 0.9415, 0.6212, 0.335], ["Ca", 0.4514, 0.3561, 0.6874], ["O", 0.2287, 0.9634, 0.7809], ["O", 0.069, 0.1528, 0.2456], ["O", 0.5994, 0.6985, 0.4955], ["O", 0.9197, 0.7301, 0.7041], ["O", 0.7092, 0.6315, 0.2876], ["O", 0.3858, 0.1403, 0.637], ["Ti", 0.7464, 0.0073, 0.6945], ["O", 0.9599, 0.8446, 0.823], ["O", 0.6857, 0.4443, 0.6456], ["O", 0.0177, 0.2244, 0.5482], ["Ti", 0.1415, 0.0721, 0.7814], ["O", 0.844, 0.3756, 0.7636], ["O", 0.6857, 0.8368, 0.7422], ["O", 0.6234, 0.716, 0.8543], ["O", 0.1742, 0.7507, 0.5082], ["Ca", 0.6474, 0.7068, 0.5905], ["O", 0.361, 0.045, 0.5229], ["Ti", 0.9473, 0.0381, 0.5693], ["O", 0.0628, 0.1523, 0.8329], ["O", 0.5283, 0.5984, 0.6701], ["O", 0.867, 0.7409, 0.446], ["Ti", 0.314, 0.3214, 0.4679], ["O", 0.9877, 0.8345, 0.2481], ["O", 0.8772, 0.8466, 0.6101], ["O", 0.3033, 0.2663, 0.5428], ["Ca", 0.4067, 0.0294, 0.8577], ["Ca", 0.0705, 0.7394, 0.4125], ["Ti", 0.572, 0.1588, 0.3221], ["O", 0.8171, 0.1194, 0.759], ["H", 0.126, 0.535, 0.3058], ["H", 0.987, 0.4476, 0.2723], ["H", 0.9855, 0.1325, 0.2249], ["H", 0.7583, 0.406, 0.2387], ["H", 0.0563, 0.5939, 0.8887], ["H", 0.6518, 0.698, 0.8903], ["H", 0.7086, 0.1167, 0.876], ["H", 0.8587, 0.1764, 0.8917]]}, "definitions": "The barrier for holes is the channel's valence edge less the insulator's, and that for electrons is the insulator's conduction edge less the channel's. By our own rule, the glass's valence edge passes over one filled level for every 20 anions, which in oxides usually puts it 0.2 to 0.7 eV under the highest, and with nitrogen can put it further. Its conduction edge passes over up to as many empty levels that are spread over fewer than ten atoms.", "run_times": ["r²SCAN and HSE06 on the channel in our DFT code, 2 runs (3 to 12 atoms): 8 to 30 s each on 16 vCPUs (AMD EPYC, Intel Xeon).", "melt, quench and vibrations of the glass with PET-MAD, 6 runs (104 atoms): 1,650 to 1,858 s each on 4 vCPUs (AMD EPYC).", "r²SCAN relaxation of the glass in our DFT code, 6 runs (104 atoms): 216 to 1,390 s each on 16 vCPUs (AMD EPYC, Intel Xeon).", "levels of the glass in our DFT code, once with HSE06 and twice with dielectric-dependent PBE0, 6 runs (104 atoms): 281 to 527 s each on 16 vCPUs (AMD EPYC, Intel Xeon).", "melt and quench of the film with PET-MAD, 16 runs (129 atoms): 1,978 to 2,831 s each on 4 vCPUs (AMD EPYC).", "relaxation of the sheet on the film with PET-MAD and D3, 16 runs (165 atoms): 422 to 698 s each on 4 vCPUs (AMD EPYC).", "r²SCAN+rVV10 relaxation of the stack in our DFT code, 15 runs (165 atoms): 76 to 164 s each on 16 vCPUs (AMD EPYC, Intel Xeon).", "r²SCAN+rVV10 relaxation of the stack in our DFT code, with no result as it stopped with an error, 2 runs: 243 to 334 s each on 16 vCPUs (AMD EPYC)."]}